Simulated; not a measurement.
{"formula": "Sr2PdPtSn4", "space_group": "Amm2", "property": "orbital make-up of the electronic states", "method": {"name": "r²SCAN, with Löwdin's projections of the states", "program": "our DFT code", "known_error": "In our tests on 61 crystals, our DFT code and VASP agreed within 0.05 eV on a centre and 1 point on a share nine times in ten, but another choice of orbitals often changes a share by 10 to 60% of itself, and typically moves a centre by 0.1 eV, or by 0.3 for an early metal's d and 0.7 for a metal's p."}, "notes": ["Our DFT code projects the states on free atoms' orbitals, made orthogonal by Löwdin's method, and our own script averages over energy, so counts and shares are approximate.", "A shell's centre is the mean energy of the middle 80% of its filled states, over all its element's atoms, and its marks are the means around their 10% and 90% points. Its count includes its share of the bonds, so a formally empty shell has one too.", "Energies are from the Fermi level, and states are counted down to −12 eV, or −17 for Sn 5s and Sn 5p. A shell may have gaps between its marks, so its centre is a mean and needn't be a level. Weight in a distant band can pull a mark far out, and the centre too.", "Densities of states are of both spins, and are converged to about 5%, except beside narrow peaks and in dips. Those at the Fermi level are averaged over about 0.1 eV, so beside a steep edge they take in its tail.", "The rest of the states lies in shells that aren't named, such as most elements' outer s, or in no orbital, as between the atoms. Most metals' empty p shells aren't projected on, so their neighbours' counts and shares take in part of that weight.", "The empty d shell of Sr is projected on for the shares, and not for the counts.", "The d shell of Sr is wide enough to take in part of the neighbours' states, so its weight at the Fermi level can be too high.", "These states are calculated without spin–orbit coupling, which would split Pt 5d and Sn 5p."], "values": {"filled_shells": {"Pd 4d": {"electrons_per_atom": 9.4, "centre_eV": -3.51, "lower_mark_eV": -4.8, "upper_mark_eV": -2.2}, "Pt 5d": {"electrons_per_atom": 9.1, "centre_eV": -3.61, "lower_mark_eV": -5.1, "upper_mark_eV": -2.0}, "Sn 5s": {"electrons_per_atom": 1.6, "centre_eV": -7.37, "lower_mark_eV": -9.7, "upper_mark_eV": -2.2}, "Sn 5p": {"electrons_per_atom": 3.0, "centre_eV": -2.92, "lower_mark_eV": -6.4, "upper_mark_eV": -0.7}}, "states_at_the_fermi_level_per_eV_per_atom": 0.32, "mean_states_per_eV_per_atom_in_ranges_from_the_fermi_level": {"−1.5 to 0 eV": 0.43, "−0.3 to 0 eV": 0.33, "0 to 0.3 eV": 0.34, "0 to 1.5 eV": 0.37}, "shares_at_the_fermi_level_percent": {"Sn 5p": 49, "Sr 4d": 22, "Sn 5s": 9, "Pt 5d": 7, "Pd 4d": 6, "the rest": 7}, "states_at_the_fermi_level_per_eV_per_atom_of_its_element": {"Sr 4d": 0.27, "Pd 4d": 0.16, "Pt 5d": 0.17, "Sn 5s": 0.057, "Sn 5p": 0.31}}, "structure": {"cell": {"a": 7.649, "b": 4.427, "c": 11.971}, "sites": [["Sr", "2a", 0, 0, 0], ["Sr", "2b", 0.5, 0, 0.1229], ["Pd", "2a", 0, 0, 0.2718], ["Pt", "2b", 0.5, 0, 0.8515], ["Sn", "4c", 0.2008, 0, 0.7143], ["Sn", "4c", 0.2989, 0, 0.4061]], "relaxed_in": "r²SCAN", "starting_structure": "a calculated one from the Open Quantum Materials Database"}, "ground_state": {"method": "r²SCAN", "program": "our DFT code", "energy_above_hull_meV_per_atom": 17, "magnetic_order": "none"}, "notes_on_the_results": {"notes": ["Within 1.5 eV of the Fermi level the density of states, per eV and atom and averaged over about 0.1 eV, is highest (0.75) at the upper end of that range. Within 1.5 eV of the Fermi level it is lowest (0.26) at +0.65 eV."]}, "run_times": {"this_property": ["Our DFT code, r²SCAN single point with density of states, 2 runs (8 atoms, 405 k-points, 2,304-point k-mesh for the density of states): 61 to 80 s each on 16 vCPUs (AMD EPYC).", "Of these, the runs added for the analysis of the shells (methods run: r²SCAN) used 16 vCPU-minutes.", "Of these, the runs added for the analysis of the Fermi level (methods run: r²SCAN) used 21 vCPU-minutes.", "A calculation may also rest on runs that weren't added for it."]}}